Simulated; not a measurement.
{"formula": "Ca4Cu5O10", "space_group": "Cmme", "property": "electric field gradients and quadrupole couplings", "method": {"name": "r²SCAN", "program": "dft", "known_error": "In our tests on 74 crystals, none a known magnet or with a U, 83 quadrupole couplings lay typically 10% from the measured ones, but small ones can be far off, and in four salts with nearly degenerate d orbitals Fe's Mössbauer splittings were mostly 1.6 to 3 times too large."}, "notes": ["The gradients are for atoms at rest. Vzz is the tensor's principal value of largest size. A coupling is the size of eQVzz/h, for the isotope's tabulated quadrupole moment Q (Stone, IAEA, INDC(NDS)-0833, 2021). A site's number counts its element's sites in the structure's order.", "The gradients are those of the magnetic state, whose order, uneven filling of the orbitals or slight distortion can give a site a gradient or an asymmetry that the structure's symmetry forbids. Where it makes a site's atoms differ, the largest is given. An NQR line leaves out the hyperfine field of that order, which would split it.", "The remaining notes are on the crystal's structure and ground state.", "r²SCAN can choose the wrong magnetic order, or give one to a crystal that really has none."], "caution": "Some of these results are doubtful; see the notes after them.", "values": {"sites": {"Ca1": {"Vzz_1e21_V_per_m2": 5.45, "asymmetry": 0.69, "isotope": "43Ca", "quadrupole_coupling_size_MHz": 5.38, "highest_NQR_line_MHz": 1.09}, "Ca2": {"Vzz_1e21_V_per_m2": 2.68, "asymmetry": 0.99, "isotope": "43Ca", "quadrupole_coupling_size_MHz": 2.64, "highest_NQR_line_MHz": 0.507}, "Ca3": {"Vzz_1e21_V_per_m2": -2.93, "asymmetry": 0.98, "isotope": "43Ca", "quadrupole_coupling_size_MHz": 2.89, "highest_NQR_line_MHz": 0.556}, "Cu1": {"Vzz_1e21_V_per_m2": -4.23, "asymmetry": 0.42, "Vzz_axis": "along c", "isotope": "63Cu", "quadrupole_coupling_size_MHz": 22.5, "highest_NQR_line_MHz": 11.6}, "Cu2": {"Vzz_1e21_V_per_m2": -10.9, "asymmetry": 0.03, "Vzz_axis": "at 89° to its shortest bond (to O)", "isotope": "63Cu", "quadrupole_coupling_size_MHz": 57.8, "highest_NQR_line_MHz": 28.9}, "Cu3": {"Vzz_1e21_V_per_m2": -3.48, "asymmetry": 0.27, "Vzz_axis": "at 88° to its shortest bond (to O)", "isotope": "63Cu", "quadrupole_coupling_size_MHz": 18.5, "highest_NQR_line_MHz": 9.36}, "O1": {"Vzz_1e21_V_per_m2": -5.35, "asymmetry": 0.04, "isotope": "17O", "quadrupole_coupling_size_MHz": 3.31, "highest_NQR_line_MHz": 0.994}, "O2": {"Vzz_1e21_V_per_m2": 9.31, "asymmetry": 0.76, "isotope": "17O", "quadrupole_coupling_size_MHz": 5.76, "highest_NQR_line_MHz": 1.59}, "O3": {"Vzz_1e21_V_per_m2": -7.75, "asymmetry": 0.88, "isotope": "17O", "quadrupole_coupling_size_MHz": 4.8, "highest_NQR_line_MHz": 1.29}}}, "structure": {"cell": {"a": 10.612, "b": 13.743, "c": 6.362}, "sites": [["Ca", "4a", 0.25, 0, 0], ["Ca", "4e", 0.25, 0.25, 0], ["Ca", "8k", 0.25, 0.127, 0.5], ["Cu", "4g", 0, 0.25, 0.2065], ["Cu", "8m", 0, 0.0506, 0.2368], ["Cu", "8m", 0, 0.1517, 0.7157], ["O", "8n", 0.1295, 0.25, 0.6849], ["O", "16o", 0.1174, 0.0446, 0.7289], ["O", "16o", 0.1222, 0.1437, 0.1957]], "relaxed_in": "r²SCAN", "starting_structure": "a calculated one from the Materials Project"}, "ground_state": {"method": "r²SCAN", "program": "dft", "energy_above_hull_meV_per_atom": 5, "magnetic_order": "antiferromagnetic", "kind_of_order_is_decided_in_this_method": false}, "notes_on_the_results": {"notes": ["By Löwdin's projections, Cu1's d orbitals hold 9.32 electrons, and dxy + dx²−y² − (dxz + dyz)/2 − dz² is −0.53, with z along the axis of Vzz; Cu2's d orbitals hold 9.16 electrons, and dxy + dx²−y² − (dxz + dyz)/2 − dz² is −0.68, with z along the axis of Vzz; Cu3's d orbitals hold 9.31 electrons, and dxy + dx²−y² − (dxz + dyz)/2 − dz² is −0.53, with z along the axis of Vzz. These counts move charge from anions to cations, so they compare only between sites with like neighbours, and to about 0.03 electron. A positive imbalance makes Vzz more positive, but uneven p orbitals, which aren't counted, often outweigh it.", "Where the asymmetry is near 1, Vzz's sign and axis say little.", "The remaining notes are on the crystal's structure and ground state.", "The crystal's relaxation began in space group Cmce with 38 atoms in the primitive cell, and didn't keep that symmetry.", "Against the structure on which the magnetic orders were first compared, the lowest one's relaxation shifts atoms by up to 0.17 Å.", "Without a U, the gap in r²SCAN of a compound with moments on an open d shell can be several times too narrow."]}, "run_times": {"this_property": ["r²SCAN single point with electric field gradients (76 atoms, 96 k-points, spin-polarised): 3.7 min on 16 vCPUs (AMD EPYC).", "r²SCAN single point (76 atoms, 96 k-points, spin-polarised): 6.2 min on 16 vCPUs (AMD EPYC).", "Together these used 2.6 vCPU-hours."]}}